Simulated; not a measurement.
{"formula": "Na2Ta4O11", "space_group": "R-3c", "property": "point defect", "of": {"defect": "interstitial Ta"}, "method": {"name": "r²SCAN supercell at one k-point, searched from several starting structures in PBEsol, relaxed in VASP, given its energies by single points in our DFT code, corrected for its size, and set against HSE06's band edges", "program": "VASP 6.6.1 for the supercells' structures, with our DFT code for their energies, our DFT code for the band edges and the permittivity, and pydefect 0.10.1 for the correction", "known_error": "This sort of defect wasn't checked systematically, but donors' levels deeper than 0.1 eV were 0.4 eV from measured ones on average, and anion vacancies' 0.6 eV; formation energies were 0.5 eV off for Schottky and Frenkel pairs, nearly all in halides, and a like calculation of neutral oxygen vacancies was 0.8 eV off. All those tests but the oxygen vacancies' had VASP's energies for the supercells, and not our DFT code's. The cells weren't relaxed again in our DFT code, which would usually change the energies only slightly. A capture's relaxation and emission peak are more sensitive to that."}, "notes": ["Charges from +5 to +1 were calculated, in a supercell of 102 atoms whose images lie 10.8 Å apart. There, at one mean-value k-point, away from Γ, VASP relaxed 14 defect structures with PBEsol, and then, with r²SCAN, the best at each charge that the defect held. A relaxation stops, often at its first step in the second functional, once it is predicted to gain under 4 meV more in the first or 8 meV in the second, and that gain is counted. One that runs out of steps may have up to 50 meV left. The size correction (after Kumagai and Oba) uses a static permittivity of 43 to 75 by axis.", "The remaining notes are on the crystal's structure and ground state.", "In a wide-gap oxide of Ti, V, Nb, Ta, Mo or W, the gap in r²SCAN is typically 0 to 15% below the measured edge of absorption, by our tests.", "With spin–orbit coupling a gap in r²SCAN is usually too narrow, so it needn't be nearer the real one than the gap without."], "caution": "Some of these results are doubtful; see the notes after them.", "values": {"host_band_gap_eV": 5.01, "stable_charges": [5, 3, 1], "further_charges_may_be_stable": true, "transition_levels": [{"charges": "+5/+3", "above_valence_band_eV": 3.73, "below_conduction_band_eV": 1.28}, {"charges": "+3/+1", "above_valence_band_eV": 4.14, "below_conduction_band_eV": 0.87}], "formation_energy_with_fermi_level_at_valence_band_top_eV": {"+5": -15.16, "+4": -11.39, "+3": -7.7, "+2": -3.55, "+1": 0.59}, "formation_energy_with_fermi_level_in_mid_gap_eV": -2.63, "growth_for_these_energies": {"favours_the_defect": "most", "chemical_potentials_from_elements_at_0_K_eV": {"Ta": -0.6}, "in_equilibrium_with": ["solid NaTaO₃ from the Materials Project", "solid NaTa₃O₆ from our own calculations"]}, "opposite_growth": {"chemical_potentials_from_elements_at_0_K_eV": {"Ta": -8.21}, "in_equilibrium_with": ["O₂ gas at 1000 K and 1 bar", "solid NaTaO₃ from the Materials Project"], "adds_to_formation_energy_eV": 7.6}, "capture_of_a_carrier": {"charge_before": 3, "captures": "hole", "zero_phonon_line_eV": 3.69, "relaxation_energy_eV": 0.88, "mean_phonon_energy_meV": 68, "huang_rhys_factor": 12.9, "classical_barrier_to_nonradiative_capture_eV": 2.26, "emission_peak_if_radiative_eV": 2.81, "emission_width_at_300_K_eV": 0.62}}, "structure": {"cell": {"a": 6.212, "c": 36.685}, "sites": [["Na", "12c", 0, 0, 0.1655], ["Ta", "6b", 0, 0, 0], ["Ta", "18e", 0.3633, 0, 0.25], ["O", "12c", 0, 0, 0.0939], ["O", "18e", 0.752, 0, 0.25], ["O", "36f", 0.0319, 0.2775, 0.5307]], "relaxed_in": "r²SCAN", "starting_structure": "a measured one from the Crystallography Open Database"}, "ground_state": {"method": "r²SCAN", "program": "our DFT code", "energy_above_hull_meV_per_atom": 0, "magnetic_order": "none"}, "notes_on_the_results": {"notes": ["Aligned by the mean electrostatic potential, HSE06's valence-band top lies 0.71 eV below r²SCAN's, and its conduction-band bottom 0.31 eV above r²SCAN's, whose gap is 3.99 eV with the supercell's settings. These values leave out spin–orbit coupling, which narrows the ground state's gap by 0.13 eV. Unless it is said below, a deep level stays put while those edges move, so its depth changes by that edge's shift.", "The formation energies and levels are from single points in our DFT code with r²SCAN, at the same k-point, on the structures that VASP relaxed: the perfect cell's and the defect's at charges of +5, +4, +3, +2 and +1. The elements' energies are our DFT code's too, as the chemical potentials are. The structures, the spins, the orbitals that decide which states count, the band masses and the relaxation that follows a capture are VASP's. So are r²SCAN's own gap and band edges above, and the energy by which the perfect crystal traps a carrier, which therefore compares only roughly with the energies here.", "The level (+5/+3) takes more than one electron at once, but there the charge +4 lies 0.04 eV higher, so near that a negative U isn't shown. The level (+3/+1) takes more than one electron at once, but there the charge +2 lies 0.01 eV higher, so near that a negative U isn't shown. It isn't known whether the defect can turn negative.", "At a charge of +3, it has 6 O at 1.97 to 2.18 Å, and one Na atom has moved 1.0 Å away from it. At a charge of +1, it has 6 O at 2.05 to 2.41 Å. At a charge of +5, it has 6 O at 1.91 to 2.24 Å, and one Na atom has moved 1.0 Å away from it.", "From its element at 0 K, whatever else that would form, it costs 0.61 eV less.", "At a charge of +3 the defect can capture a hole from the valence-band top, which frees 3.69 eV. The atoms then move, by 3.0 amu^½ Å in mass-weighted distance, and give 0.88 eV to phonons, so the emission peaks at 2.81 eV. Of that relaxation, 0.31 eV is the correction for the cell's size, mostly for the ions' polarisation beyond it. The motion and its forces are only those within the cell. By the forces that set off that motion, the phonons' mean energy is 68 meV, and so the Huang–Rhys factor is 13. That makes the band 0.58 eV wide at half its height in the cold, and 0.62 eV at 300 K. The two states' parabolas cross 2.3 eV up, which is the classical barrier to capture without light. Any error in HSE06's gap passes into these energies. This capture is at the level (+4/+3), 3.69 eV above the valence-band top and 1.32 eV below the conduction-band bottom. That isn't among the levels above, since the state at a charge of +4 misses being stable by 0.04 eV where it comes nearest. In that state, with one unpaired electron and 51% of the atoms' spin on one Ta, it has 6 O at 1.94 to 2.16 Å, and one Na atom has moved 1.0 Å away from it. Stiff modes rule the phonons' mean energy, so the Huang–Rhys factor is a lower bound. This isn't the light of a transition within Ta's own d or f shells, which wasn't calculated. The hole is taken from its band's edge, though by this method it first traps itself in this crystal, by 0.77 eV, which would lower the zero-phonon line by as much. In our tests in GaN, this method's emission peaks were 0.15 to 0.9 eV too low.", "Where Ta has a partly filled d or f shell, its levels are less sure, since r²SCAN misplaces such a shell. At a charge of +5 the correction for the cell's size is 1.7 eV. It takes the charge as a point, and hasn't been tested here at so high a charge, so what rests on that state is less sure than usual.", "These further numbers aren't settled. With a calculated band mass of 1.8 free-electron masses, a hydrogen-like model would bind the electron at a charge of 0 by under 0.01 eV.", "No charge more negative than +1 was calculated. The defect may rearrange again to take more carriers, so which of those are stable isn't known.", "These numbers aren't settled, and are only for information. With the Fermi level at the valence-band top, the formation energy came out at 5.59 eV or less at a charge of 0. A bound isn't a run's energy, but that of the next charge with a weakly bound carrier added.", "O₂ is taken as no richer than at 1000 K and 1 bar, and all else is at 0 K. With the Fermi level less than 3.03 eV above the valence-band top its energy is below zero, so it would form until it had pushed the Fermi level back.", "The size correction reaches 1.7 eV, so the energy at a charge of +5 is less sure. Each charge's spin was chosen at a k-point that splits degenerate levels, and in PBEsol unless another came close there, so a higher one may be the true one. Only its likeliest places were calculated, so a lower one may have been missed. Only the nearest neighbours are listed, so longer bonds may be left out. In such a compound of Ta, HSE06's gap may be too wide as well as too narrow, and the levels' depths err with it. The edges' error also passes into the formation energies of charged states, and of those with a shallow or localised carrier.", "The remaining notes are on the crystal's structure and ground state.", "The ground state's band edges weren't searched for again with spin–orbit coupling, so its gap with that may be too wide."]}, "run_times": {"this_property": ["Our DFT code, r²SCAN single point (34 atoms, 32 k-points): 26 s on 4 vCPUs (Intel Xeon).", "Our DFT code, HSE06 single point (34 atoms, 16 k-points): 34 s on 16 vCPUs (AMD EPYC).", "Our DFT code, r²SCAN single point with band energies (34 atoms, 50 k-points, bands at 4 k-points): 13 s on 4 vCPUs (AMD EPYC).", "Our DFT code, r²SCAN DFPT Γ-point phonons, permittivity and Born charges with their ground state (34 atoms, 32 k-points, further k-points of its own for the field's response): 93 s on 16 vCPUs (AMD EPYC).", "pydefect, finite-size charge corrections, 21 runs: 2 to 3 s each on 4 vCPUs, summing to 44 s.", "Our DFT code, r²SCAN single point, 6 runs (1 k-point): from 36 s (102 atoms) to 2.8 min (103 atoms, spin-polarised, charged cell) on 4 vCPUs (Intel Xeon), summing to 11 min.", "Its runs, timed or not, include those on the perfect crystal, and any on an element, but not those behind its hull of competing phases."]}}